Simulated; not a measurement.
{"series": "The ions of MoCl4(NCMe)ₙ, in the gas", "what_changes": "the number of NCMe ligands, n", "about": "These values are gathered from the members' own records, and the series may have further members that aren't given here. A pair of members is compared in the methods that have both. The methods disagree on it if two put it in opposite orders, each by more than any stated margin, and it's otherwise too close to tell if one is within that margin. Signs are counted likewise. A percentage is null where the mean size is within the margin. Agreement between methods doesn't show that they're right.", "quantities": [{"quantity": "the vertical ionisation energy, in eV", "methods_and_checks": ["Single points in PySCF, in a triple-zeta basis with diffuse functions (quadruple zeta for CCSD(T)), on ωB97X-D3(BJ) structures, with a shared spin–orbit shift and, unless the value is vertical, zero-point energy. A member may never have been made. The check that follows covers only the members that are marked as within it. On 24 measured vertical ionisation energies of transition metals' compounds (d⁰ and d¹⁰ halides and oxides, metallocenes and two carbonyls), ωB97M-V is off by a mean of 0.22 eV (2.3%), which passes the limit of 5% that was set beforehand, as do its trends."], "members": [{"member": "MoCl4", "ωB97M-V": 9.15, "PBE0-D3(BJ)": 8.98, "r²SCAN-D4": 8.7, "B2GP-PLYP-D3(BJ)": 8.69, "CCSD(T)": 8.89}, {"member": "MoCl4(NCMe)", "ωB97M-V": 8.37, "PBE0-D3(BJ)": 8.16, "r²SCAN-D4": 7.88, "B2GP-PLYP-D3(BJ)": 7.94}, {"member": "MoCl4(NCMe)2", "note": "ωB97M-V lies 0.31 eV outside the other functionals' range for this value, so the main value is unsure. In smaller compounds of transition metals where it did so, CCSD(T) usually lay towards the others.", "ωB97M-V": 8.02, "PBE0-D3(BJ)": 7.71, "r²SCAN-D4": 7.4, "B2GP-PLYP-D3(BJ)": 7.54}], "agreement": {"margin": 0.05, "all methods": {"on_each_member's_sign": {"agree": 3, "disagree": 0}, "on_each_pair's_order": {"agree": 3, "disagree": 0}}, "PBE0-D3(BJ) against ωB97M-V": {"on_each_member's_sign": {"agree": 3, "disagree": 0}, "on_each_pair's_order": {"agree": 3, "disagree": 0}, "mean_difference": -0.23, "mean_absolute_difference_as_percent_of_the_mean_size": 2.7, "mean_absolute_difference_in_changes_between_members_as_percent_of_their_mean_size": 12.4}, "r²SCAN-D4 against ωB97M-V": {"on_each_member's_sign": {"agree": 3, "disagree": 0}, "on_each_pair's_order": {"agree": 3, "disagree": 0}, "mean_difference": -0.52, "mean_absolute_difference_as_percent_of_the_mean_size": 6.1, "mean_absolute_difference_in_changes_between_members_as_percent_of_their_mean_size": 15.0}, "B2GP-PLYP-D3(BJ) against ωB97M-V": {"on_each_member's_sign": {"agree": 3, "disagree": 0}, "on_each_pair's_order": {"agree": 3, "disagree": 0}, "mean_difference": -0.457, "mean_absolute_difference_as_percent_of_the_mean_size": 5.4, "mean_absolute_difference_in_changes_between_members_as_percent_of_their_mean_size": 4.4}}}, {"quantity": "the adiabatic ionisation energy, in eV", "methods_and_checks": ["Single points in PySCF, in a triple-zeta basis with diffuse functions (quadruple zeta for CCSD(T)), on ωB97X-D3(BJ) structures, with a shared spin–orbit shift and, unless the value is vertical, zero-point energy. A member may never have been made. Each ion has the lowest form that any start reached. Other isomers weren't searched for, and may lie lower. The check that follows covers only the members that are marked as within it. On 23 measured adiabatic ionisation energies of transition metals' compounds (small oxides, carbonyls, Cp compounds and three monofluorides), ωB97M-V is off by a mean of 0.22 eV (2.9%), which passes the limit of 5% that was set beforehand, as do its trends."], "members": [{"member": "MoCl4", "ωB97M-V": 8.97, "PBE0-D3(BJ)": 8.8, "r²SCAN-D4": 8.61, "B2GP-PLYP-D3(BJ)": 8.61, "CCSD(T)": 8.79}, {"member": "MoCl4(NCMe)", "ωB97M-V": 8.24, "PBE0-D3(BJ)": 8.02, "r²SCAN-D4": 7.83, "B2GP-PLYP-D3(BJ)": 7.87}, {"member": "MoCl4(NCMe)2", "ωB97M-V": 7.52, "PBE0-D3(BJ)": 7.32, "r²SCAN-D4": 7.16, "B2GP-PLYP-D3(BJ)": 7.12}], "agreement": {"margin": 0.05, "all methods": {"on_each_member's_sign": {"agree": 3, "disagree": 0}, "on_each_pair's_order": {"agree": 3, "disagree": 0}}, "PBE0-D3(BJ) against ωB97M-V": {"on_each_member's_sign": {"agree": 3, "disagree": 0}, "on_each_pair's_order": {"agree": 3, "disagree": 0}, "mean_difference": -0.197, "mean_absolute_difference_as_percent_of_the_mean_size": 2.4, "mean_absolute_difference_in_changes_between_members_as_percent_of_their_mean_size": 3.4}, "r²SCAN-D4 against ωB97M-V": {"on_each_member's_sign": {"agree": 3, "disagree": 0}, "on_each_pair's_order": {"agree": 3, "disagree": 0}, "mean_difference": -0.377, "mean_absolute_difference_as_percent_of_the_mean_size": 4.6, "mean_absolute_difference_in_changes_between_members_as_percent_of_their_mean_size": 3.4}, "B2GP-PLYP-D3(BJ) against ωB97M-V": {"on_each_member's_sign": {"agree": 3, "disagree": 0}, "on_each_pair's_order": {"agree": 3, "disagree": 0}, "mean_difference": -0.377, "mean_absolute_difference_as_percent_of_the_mean_size": 4.6, "mean_absolute_difference_in_changes_between_members_as_percent_of_their_mean_size": 2.8}}}, {"quantity": "the adiabatic electron affinity, in eV", "methods_and_checks": ["Single points in PySCF, in a triple-zeta basis with diffuse functions (quadruple zeta for CCSD(T)), on ωB97X-D3(BJ) structures, with a shared spin–orbit shift and, unless the value is vertical, zero-point energy. A member may never have been made. Each ion has the lowest form that any start reached. Other isomers weren't searched for, and may lie lower. The check that follows covers only the members that are marked as within it. On 36 measured adiabatic electron affinities of transition metals' compounds (mostly oxides and carbonyls, with only two halides), ωB97M-V is off by a mean of 0.20 eV (9.8%), which passes the limit of 12% that was set beforehand, as do its trends."], "members": [{"member": "MoCl4", "ωB97M-V": 2.92, "PBE0-D3(BJ)": 2.69, "r²SCAN-D4": 2.51, "B2GP-PLYP-D3(BJ)": 2.66, "CCSD(T)": 2.83}, {"member": "MoCl4(NCMe)", "ωB97M-V": 2.57, "PBE0-D3(BJ)": 2.38, "r²SCAN-D4": 2.26, "B2GP-PLYP-D3(BJ)": 2.33}, {"member": "MoCl4(NCMe)2", "ωB97M-V": 2.69, "PBE0-D3(BJ)": 2.47, "r²SCAN-D4": 2.36, "B2GP-PLYP-D3(BJ)": 2.47}], "agreement": {"margin": 0.05, "all methods": {"on_each_member's_sign": {"agree": 3, "disagree": 0}, "on_each_pair's_order": {"agree": 3, "disagree": 0}}, "PBE0-D3(BJ) against ωB97M-V": {"on_each_member's_sign": {"agree": 3, "disagree": 0}, "on_each_pair's_order": {"agree": 3, "disagree": 0}, "mean_difference": -0.213, "mean_absolute_difference_as_percent_of_the_mean_size": 7.8, "mean_absolute_difference_in_changes_between_members_as_percent_of_their_mean_size": 11.4}, "r²SCAN-D4 against ωB97M-V": {"on_each_member's_sign": {"agree": 3, "disagree": 0}, "on_each_pair's_order": {"agree": 3, "disagree": 0}, "mean_difference": -0.35, "mean_absolute_difference_as_percent_of_the_mean_size": 12.8, "mean_absolute_difference_in_changes_between_members_as_percent_of_their_mean_size": 28.6}, "B2GP-PLYP-D3(BJ) against ωB97M-V": {"on_each_member's_sign": {"agree": 3, "disagree": 0}, "on_each_pair's_order": {"agree": 3, "disagree": 0}, "mean_difference": -0.24, "mean_absolute_difference_as_percent_of_the_mean_size": 8.8, "mean_absolute_difference_in_changes_between_members_as_percent_of_their_mean_size": 11.4}}}, {"quantity": "the peak of the total cross section for ionisation by electrons, in Å²", "methods_and_checks": ["The binary-encounter-Bethe (BEB) model, on PySCF's Hartree–Fock orbitals with its threshold moved to DFT's ionisation energy, or on G₀W₀'s levels from ωB97X-D3(BJ). Both have core potentials beyond Ne. On 1 measured peak cross section of a transition metal's compound, BEB on Hartree–Fock's levels is off by 0.30 Å² (2.0%), but that is too few to judge."], "members": [{"member": "MoCl4", "BEB on Hartree–Fock's levels": 15.7, "BEB on G₀W₀'s levels": 18.2}, {"member": "MoCl4(NCMe)", "BEB on Hartree–Fock's levels": 22.5, "BEB on G₀W₀'s levels": 26.1}, {"member": "MoCl4(NCMe)2", "BEB on Hartree–Fock's levels": 30.2, "BEB on G₀W₀'s levels": 35.3}], "agreement": {"BEB on G₀W₀'s levels against BEB on Hartree–Fock's levels": {"on_each_member's_sign": {"agree": 3, "disagree": 0}, "on_each_pair's_order": {"agree": 3, "disagree": 0}, "mean_difference": 3.73, "mean_absolute_difference_as_percent_of_the_mean_size": 16.4, "mean_absolute_difference_in_changes_between_members_as_percent_of_their_mean_size": 17.9}}}, {"quantity": "the mean static electronic polarisability, in Å³", "methods_and_checks": ["ωB97M-V without its VV10 term, in PySCF, with all electrons in x2c-TZVPPall and diffuse functions. The polarisability is the electronic part alone, from the dipole in small static fields. The check that follows covers only the members that are marked as within it. On 16 measured polarisabilities (of hydrides, halides, three metallocenes and OsO4), ωB97M-V is off by a mean of 0.31 Å³ (3.6%), which passes the limit of 6% that was set beforehand, as do its trends."], "members": [{"member": "MoCl4", "ωB97M-V": 15.2}, {"member": "MoCl4(NCMe)", "ωB97M-V": 20.0}, {"member": "MoCl4(NCMe)2", "ωB97M-V": 26.0}]}]}